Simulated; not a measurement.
{"formula": "Ca14Si19", "space_group": "R-3c", "property": "orbital make-up of the electronic states", "method": {"name": "r²SCAN, with Löwdin's projections of the states", "program": "our DFT code", "known_error": "In our tests on 61 crystals, our DFT code and VASP agreed within 0.05 eV on a centre and 1 point on a share nine times in ten, but another choice of orbitals often changes a share by 10 to 60% of itself, and typically moves a centre by 0.1 eV, or by 0.3 for an early metal's d and 0.7 for a metal's p."}, "notes": ["Our DFT code projects the states on free atoms' orbitals, made orthogonal by Löwdin's method, and our own script averages over energy, so counts and shares are approximate.", "A shell's centre is the mean energy of the middle 80% of its filled states, over all its element's atoms, and its marks are the means around their 10% and 90% points. Its count includes its share of the bonds, so a formally empty shell has one too.", "Energies are from the Fermi level, and states are counted down to −17 eV. A shell may have gaps between its marks, so its centre is a mean and needn't be a level. Weight in a distant band can pull a mark far out, and the centre too.", "Densities of states are of both spins, and are converged to about 5%, except beside narrow peaks and in dips. Those at the Fermi level are averaged over about 0.1 eV, so beside a steep edge they take in its tail.", "The rest of the states lies in shells that aren't named, such as most elements' outer s, or in no orbital, as between the atoms. Most metals' empty p shells aren't projected on, so their neighbours' counts and shares take in part of that weight.", "The empty d shell of Ca is projected on for the shares, and not for the counts.", "The d shell of Ca is wide enough to take in part of the neighbours' states, so its weight at the Fermi level can be too high."], "values": {"filled_shells": {"Si 3p": {"electrons_per_atom": 3.5, "centre_eV": -3.06, "lower_mark_eV": -7.3, "upper_mark_eV": -1.0}}, "states_at_the_fermi_level_per_eV_per_atom": 0.22, "mean_states_per_eV_per_atom_in_ranges_from_the_fermi_level": {"−1.5 to 0 eV": 0.36, "−0.3 to 0 eV": 0.22, "0 to 0.3 eV": 0.25, "0 to 1.5 eV": 0.39}, "shares_at_the_fermi_level_percent": {"Ca 3d": 45, "Si 3p": 35, "the rest": 19}, "states_at_the_fermi_level_per_eV_per_atom_of_its_element": {"Ca 3d": 0.23, "Si 3p": 0.13}}, "structure": {"cell": {"a": 8.647, "c": 68.459}, "sites": [["Ca", "6b", 0, 0, 0], ["Ca", "12c", 0, 0, 0.0548], ["Ca", "12c", 0, 0, 0.1099], ["Ca", "18e", 0.2498, 0, 0.25], ["Ca", "36f", 0.0044, 0.2445, 0.187], ["Si", "12c", 0, 0, 0.1528], ["Si", "12c", 0, 0, 0.219], ["Si", "18e", 0.5854, 0, 0.25], ["Si", "36f", 0.0104, 0.2801, 0.7199], ["Si", "36f", 0.0235, 0.4288, 0.809]], "relaxed_in": "r²SCAN", "starting_structure": "a calculated one from the Materials Project"}, "ground_state": {"method": "r²SCAN", "program": "our DFT code", "energy_above_hull_meV_per_atom": 3, "magnetic_order": "none"}, "notes_on_the_results": {"notes": ["Within 1.5 eV of the Fermi level the density of states, per eV and atom and averaged over about 0.1 eV, is highest (0.61) at +1.40 eV. Within 1.5 eV of the Fermi level it is lowest (0.12) at +0.50 eV."]}, "run_times": {"this_property": ["Our DFT code, r²SCAN single point with density of states, 2 runs (66 atoms, 5×5×5 k-mesh, 9×9×9 k-mesh for the density of states): 10 to 12 min each on 16 vCPUs (AMD EPYC).", "Of these, the runs added for the analysis of the shells (methods run: r²SCAN) used 2.8 vCPU-hours.", "Of these, the runs added for the analysis of the Fermi level (methods run: r²SCAN) used 3.1 vCPU-hours.", "A calculation may also rest on runs that weren't added for it."]}}